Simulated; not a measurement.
{"property": "binding energies and charge levels of a defect pair", "host": "θ-Al₂O₃", "formula": "Al2O3", "space_group": "C2/m", "defect": "Mg on a site of Al next to Si on a site of Al", "symbol": "Mg_Al–Si_Al", "method": "The defects' values and the gaps are calculated by DFT, and not measured. The main ones are the hybrid HSE06's, with PBE0's and r²SCAN's beside them where those were obtained. The program is the DFT code, a plane-wave PAW code, at 420 eV, with one mean-value k-point in each supercell. In every functional the cell is held at r²SCAN's lattice, and the host's sites and the distances between them are r²SCAN's. At each charge r²SCAN relaxed many starts in the small cell (sites, bonds made or broken, spins and random moves), and the best of those in the main cell. HSE06 then relaxed the best few at the charges that might be stable, with further starts where a carrier might settle on one atom. PBE0, whose gap is wider, relaxed HSE06's lowest states again. Charged cells have Kumagai and Oba's correction (Phys. Rev. B 89, 195205), by our own code, with the static permittivity. Band edges are the perfect crystal's in the same functional, a hybrid's from a coarse mesh plus r²SCAN's change to a fine one, and they aren't shifted to the measured gap. As a check of the size, r²SCAN's lowest structures were relaxed again in the large cell. There is no spin–orbit coupling, dispersion term or vibrational energy. Each run's spin is collinear and fixed. Open shells with no net spin were tried only on dangling bonds in a covalent crystal, or where some moments had turned over by themselves. Holes on separate anions were mostly tried only with parallel spins, so their net spin is undecided.", "known_error": "Against 60 measured levels of pairs, most of them in Si and none a deep one in an oxide, this method's HSE06 missed by 0.09 eV on average and by at most 0.42, so close levels or spins may be in the wrong order, and 14 of the 60 came out metastable or at or beyond a band's edge. Against 18 measured binding energies HSE06 missed by 0.21 eV on average and by at most 0.74, nearly always binding too strongly. Other functionals' values weren't checked against measurements. Levels in wide-gap oxides and nitrides are probably less sure, since they move with the share of exact exchange. The large cell moved about 95% of r²SCAN's levels and bindings by 0.09 eV or less, though it tends to move a layered host's further. Searching 61 defects again, with three times the random moves, found a lower state in HSE06 for 5 of them, by 0.2 to 0.5 eV, and at 7 of 183 stable charges.", "definitions": "The two parts are nearest neighbours of their kinds of site, and an interstitial lies beside its partner or on an atom beside it. A binding energy is the separate parts' energy less the pair's, so it's positive where they attract. At a fixed charge the parts share it in the cheapest way that their counted states allow, which may leave a hole (h⁺) or an electron (e⁻) to the crystal. At a given Fermi level each has its own stable charge, and electrons come and go at that level. A neutral defect is the lowest of its neutral state and its charged ones with their carriers given to the crystal, at the band's edge or self-trapped. Each charge has the lowest sites, shape and spin that were found for it, so a level may join states on unlike sites. Levels are thermodynamic. Stable charges, structures and unlabelled values are HSE06's. A level at or just beyond an edge is of a localised state, and may lie inside the real gap, above all where HSE06's is too narrow. Another functional's values are for the same charges, from its own valence band, and may lie outside its own gap. They're left out where no such state was obtained in it, or its lowest isn't counted. A state isn't counted if a carrier has over 30% of its weight spread on the far half of the atoms, so shallow, hydrogen-like levels are missing, and such a donor or acceptor shows as charged across the gap. Nor is one in which the host breaks down at an extreme charge, by joining its anions with more holes than the parts bring or by further atoms leaving their sites, though most that have a milder charge's shape do count, as do most pairs with v_O at +2. Such states weren't searched in full. A state's energy is its cell's less the perfect cell's, with its electrons exchanged at the valence band's top and no reservoir for its atoms. Its nearest atoms are in Å from its middle. An atom's moment is the spin in its share of the cell, which can be a neighbour's dangling bond's. A small v is a vacancy.", "notes_with_values_in_HSE06_unless_they_name_another_method": [], "band_gap_eV": {"HSE06": 6.57, "PBE0": 7.32, "r2SCAN": 5.55}, "binding_energies": {"at_fixed_charge": [{"reaction": "Mg_Al(0) + Si_Al(+1) → Mg_Al–Si_Al(+1)", "binding_eV": {"HSE06": 0.22, "PBE0": 0.22, "r2SCAN": -0.07, "r2SCAN_in_the_large_cell": -0.05}}, {"reaction": "Mg_Al(-1) + Si_Al(+1) → Mg_Al–Si_Al(0)", "binding_eV": {"HSE06": 0.63, "PBE0": 0.63, "r2SCAN": 0.63, "r2SCAN_in_the_large_cell": 0.62}}, {"reaction": "Mg_Al(-1) + Si_Al(-1) → Mg_Al–Si_Al(-2)", "binding_eV": {"HSE06": -0.03, "PBE0": -0.03, "r2SCAN": -0.04, "r2SCAN_in_the_large_cell": -0.05}}], "by_fermi_level_in_HSE06": [{"fermi_level": "the valence band's top", "reaction": "Mg_Al(+1) + Si_Al(+1) + e⁻ → Mg_Al–Si_Al(+1)", "binding_eV": {"HSE06": 0.05}}, {"fermi_level": "mid-gap", "reaction": "Mg_Al(-1) + Si_Al(+1) → Mg_Al–Si_Al(0)", "binding_eV": {"HSE06": 0.63}}, {"fermi_level": "the conduction band's bottom", "reaction": "Mg_Al(-1) + Si_Al(-1) → Mg_Al–Si_Al(-2)", "binding_eV": {"HSE06": -0.03}}], "between_neutral_defects_in_HSE06": {"binding_eV": {"HSE06": 6.31}, "with_their_carriers_in_the_crystal": []}, "further_apart_in_r2SCAN": {"charge": 0, "about": "Some pairings beyond nearest neighbours, on the nearest pair's kinds of site, each relaxed once at its spin, with no search. A negative energy means that it's bound more strongly.", "pairings": [{"sites_apart_Å": 4.31, "energy_above_the_nearest_pair_eV": {"r2SCAN": 0.22}}]}}, "stable_charges_in_HSE06": [1, 0, -2], "charge_transition_levels": [{"transition": "(+1/0)", "above_valence_band_eV": {"HSE06": 0.16, "PBE0": 0.55, "r2SCAN": -0.47, "r2SCAN_in_the_large_cell": -0.47}, "below_conduction_band_in_HSE06_eV": 6.41}, {"transition": "(0/-2)", "above_valence_band_eV": {"HSE06": 6.52, "PBE0": 6.91, "r2SCAN": 5.71, "r2SCAN_in_the_large_cell": 5.7}, "below_conduction_band_in_HSE06_eV": 0.05}], "levels_of_metastable_charges_between": [{"transition": "(-1/-2)", "above_valence_band_eV": {"HSE06": 6.45, "r2SCAN": 5.73}, "below_conduction_band_in_HSE06_eV": 0.12}], "parts_alone": {"Mg_Al": {"stable_charges_in_HSE06": [1, 0, -1], "charge_transition_levels": [{"transition": "(+1/0)", "above_valence_band_eV": {"HSE06": 0.18, "PBE0": 0.56}, "below_conduction_band_in_HSE06_eV": 6.39}, {"transition": "(0/-1)", "above_valence_band_eV": {"HSE06": 0.57, "PBE0": 0.95, "r2SCAN": 0.24, "r2SCAN_in_the_large_cell": 0.21}, "below_conduction_band_in_HSE06_eV": 6.0}]}, "Si_Al": {"stable_charges_in_HSE06": [1, -1], "charge_transition_levels": [{"transition": "(+1/-1)", "above_valence_band_eV": {"HSE06": 6.18, "PBE0": 6.58, "r2SCAN": 5.37, "r2SCAN_in_the_large_cell": 5.36}, "below_conduction_band_in_HSE06_eV": 0.38}], "levels_of_metastable_charges_between": [{"transition": "(+1/0)", "above_valence_band_eV": {"HSE06": 6.24, "PBE0": 6.64, "r2SCAN": 5.34, "r2SCAN_in_the_large_cell": 5.34}, "below_conduction_band_in_HSE06_eV": 0.33}, {"transition": "(0/-1)", "above_valence_band_eV": {"HSE06": 6.13, "PBE0": 6.52, "r2SCAN": 5.4, "r2SCAN_in_the_large_cell": 5.38}, "below_conduction_band_in_HSE06_eV": 0.44}]}}, "states": [{"method": "HSE06", "charge": 2, "stable_for_fermi_levels_eV": null, "net_spin_μB": 2, "structure": "One Si lies on a 4-fold site of Al, with 4 O at 1.61 to 1.67 Å. One Mg lies on a 4-fold site of Al, with 4 O at 1.86 to 1.95 Å. Those two atoms are 2.89 Å apart. Its largest moments, in μB, are 0.82 on O, 0.63 on O and 0.29 on O.", "energy_eV": {"HSE06": -1482.963}, "of_which_Kumagai_Oba_correction_eV": 0.766}, {"method": "HSE06", "charge": 1, "stable_for_fermi_levels_eV": [0.0, 0.16], "net_spin_μB": 1, "structure": "One Mg lies on a 6-fold site of Al, with 6 O at 1.98 to 2.12 Å. One Si lies on a 4-fold site of Al, with 4 O at 1.62 to 1.67 Å. Those two atoms are 3.20 Å apart. Its largest moments, in μB, are 0.80 on O.", "energy_eV": {"HSE06": -1483.119}, "of_which_Kumagai_Oba_correction_eV": 0.198, "nearest_atoms": ["Mg -1.40 0.70 -0.35", "Si 1.40 -0.70 0.35", "O 0.58 0.68 0.11", "O 0.52 -2.05 0.07", "O 1.79 -0.71 1.94", "O 2.60 -0.71 -0.81", "O -1.76 -0.81 0.89", "O -3.32 0.78 -0.96", "O -1.27 -0.81 -1.71", "O -1.26 2.32 -1.67", "O -1.68 2.35 0.94"], "next_state_found": {"method": "HSE06", "higher_by_eV": {"HSE06": 0.07}, "net_spin_μB": 1, "structure": "One Si lies on a 4-fold site of Al, with 4 O at 1.61 to 1.67 Å. One Mg lies on a 4-fold site of Al, with 4 O at 1.86 to 1.98 Å. Those two atoms are 2.88 Å apart. Its largest moments, in μB, are 0.66 on O and 0.26 on O."}}, {"method": "HSE06", "charge": 0, "stable_for_fermi_levels_eV": [0.16, 6.52], "net_spin_μB": 0, "structure": "One Mg lies on a 6-fold site of Al, with 6 O at 1.99 to 2.11 Å. One Si lies on a 4-fold site of Al, with 4 O at 1.61 to 1.67 Å. Those two atoms are 3.24 Å apart.", "energy_eV": {"HSE06": -1482.958}, "of_which_Kumagai_Oba_correction_eV": 0, "nearest_atoms": ["Mg -1.41 0.73 -0.31", "Si 1.41 -0.73 0.31", "O 0.61 0.64 0.06", "O 1.81 -0.74 1.90", "O 0.54 -2.08 0.03", "O 2.62 -0.75 -0.84", "O -1.74 2.30 0.86", "O -1.76 -0.85 0.86", "O -3.32 0.73 -1.03", "O -1.25 2.28 -1.73", "O -1.26 -0.83 -1.73"], "next_state_found": {"method": "HSE06", "higher_by_eV": {"HSE06": 0.11}, "net_spin_μB": 0, "structure": "One Si lies on a 4-fold site of Al, with 4 O at 1.64 to 1.65 Å. One Mg lies on a 6-fold site of Al, with 6 O at 1.97 to 2.22 Å. Those two atoms are 3.36 Å apart."}}, {"method": "HSE06", "charge": -1, "stable_for_fermi_levels_eV": null, "net_spin_μB": 1, "structure": "One Mg lies on a 6-fold site of Al, with 6 O at 2.00 to 2.13 Å. One Si lies on a 4-fold site of Al, with 4 O at 1.68 to 1.77 Å. Those two atoms are 3.36 Å apart. Its largest moments, in μB, are 0.37 on Si, 0.16 on Al and 0.11 on O.", "energy_eV": {"HSE06": -1476.371}, "of_which_Kumagai_Oba_correction_eV": 0.162}, {"method": "HSE06", "charge": -2, "stable_for_fermi_levels_eV": [6.52, 6.57], "net_spin_μB": 0, "structure": "One Mg lies on a 6-fold site of Al, with 6 O at 2.00 to 2.15 Å. One Si lies 0.38 Å from a 4-fold site of Al, with 4 O at 1.74 to 1.97 Å and 1 Al at 2.33 Å. Those two atoms are 3.42 Å apart.", "energy_eV": {"HSE06": -1469.923}, "of_which_Kumagai_Oba_correction_eV": 0.691, "nearest_atoms": ["Mg -1.44 0.86 -0.35", "Si 1.44 -0.86 0.35", "O 0.62 0.64 0.04", "O 1.60 -0.49 2.06", "O 0.08 -1.93 -0.05", "O 2.65 -0.47 -1.14", "O -2.03 -0.63 0.84", "O -1.83 2.45 0.80", "O -1.41 -0.62 -1.81", "O -3.42 0.93 -1.09", "O -1.35 2.46 -1.79", "Al 1.39 -3.19 0.28"], "next_state_found": {"method": "HSE06", "higher_by_eV": {"HSE06": 0.25}, "net_spin_μB": 0, "structure": "One Mg lies on a 6-fold site of Al, with 6 O at 1.99 to 2.19 Å. One Si lies 0.38 Å from a 4-fold site of Al, with 4 O at 1.69 to 1.90 Å and 1 Al at 2.33 Å. Those two atoms are 2.86 Å apart."}}, {"method": "HSE06", "charge": -3, "stable_for_fermi_levels_eV": null, "net_spin_μB": 1, "structure": "One Si lies 0.39 Å from a 4-fold site of Al, with 4 O at 1.72 to 2.08 Å and 1 Al at 2.36 Å. One Mg lies on a 6-fold site of Al, with 6 O at 2.00 to 2.13 Å. Those two atoms are 3.42 Å apart. Its largest moments, in μB, are 0.27 on Al and 0.26 on Al.", "energy_eV": {"HSE06": -1462.167}, "of_which_Kumagai_Oba_correction_eV": 1.53}], "search": {"charges_tried": [-4, -3, -2, -1, 0, 1, 2], "r2SCAN_relaxations_in_the_small_cell": 418, "r2SCAN_relaxations_in_the_main_cell": 40, "HSE06_relaxations": 26}, "host_crystal": {"lattice": "relaxed in r²SCAN", "primitive_cell_Å": ["0.0000 2.9092 0.0000", "-1.3529 0.0000 5.4543", "5.9033 -1.4546 -0.0127"], "atoms_Å": ["Al 0.6674 0.0000 1.6106", "Al 3.8830 1.4546 3.8310", "Al 3.7904 0.0000 0.9883", "Al 0.7599 1.4546 4.4533", "O 1.0732 0.0000 3.3170", "O 3.4771 1.4546 2.1246", "O 1.9574 0.0000 0.3608", "O 2.5929 1.4546 5.0808", "O 4.8216 0.0000 4.1177", "O -0.2713 1.4546 1.3239"], "static_permittivity_in_r2SCAN_xx_yy_zz": [8.1, 8.5, 8.4], "supercells": {"small": {"atoms": 100, "nearest_image_Å": 10.2}, "main": {"atoms": 190, "nearest_image_Å": 12.9, "matrix": [[4, -1, 0], [1, -1, -2], [3, 2, 1]], "k_point": [0.188, 0.353, 0.25]}, "large": {"atoms": 380, "nearest_image_Å": 16.2}}}, "run_times": ["search of many r²SCAN relaxations, four at a time, in the small cell, 10 runs (100 atoms): 726 to 1,383 s each on 16 vCPUs (AMD EPYC, Intel Xeon).", "r²SCAN relaxation, in the main cell, 42 runs: 33 to 147 s each on 8 vCPUs (AMD EPYC, Intel Xeon).", "HSE06 band edges, in the primitive cell (10 atoms): 11 s on 32 vCPUs (AMD EPYC).", "r²SCAN band edges, in the primitive cell, 2 runs (10 atoms): 6 to 38 s each on 32 vCPUs (AMD EPYC).", "HSE06 relaxation, in the main cell, 27 runs: 5 to 15 s each on one H100.", "r²SCAN relaxation, in the large cell, 5 runs: 4 to 9 s each on one H100.", "PBE0 relaxation, in the main cell, 5 runs: 5 to 10 s each on one H100.", "PBE0 band edges, in the primitive cell (10 atoms): 12 s on 32 vCPUs (AMD EPYC)."]}